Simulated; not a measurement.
{"formula": "Cd(SH)Cl", "space_group": "Pmn2_1", "property": "spin–orbit splittings at the band edges", "method": {"name": "r²SCAN with spin–orbit coupling", "program": "dft", "known_error": "In our tests on 11 semiconductors with no atom heavier than tellurium, r²SCAN's split-off energies were typically 5% under the measured ones (in Carrier and Wei, arXiv:cond-mat/0403409), while its gaps are usually too narrow, and its spin splittings have had only one test against measurement (Sakano et al., arXiv:1205.3005)."}, "notes": ["The bands, and so the gap, were made self-consistent with spin–orbit coupling, with no atom moved.", "Coordinates of k are in the reciprocal axes of the conventional cell.", "The remaining notes are on the crystal's structure and ground state.", "The gap in r²SCAN is typically 20 to 30% too narrow, by our tests."], "structure": {"cell": {"a": 3.972, "b": 6.561, "c": 6.05}, "sites": [["Cd", "2a", 0, 0.2404, 0], ["H", "2a", 0, 0.7766, 0.1002], ["S", "2a", 0, 0.9134, 0.2668], ["Cl", "2a", 0, 0.5829, 0.7413]], "relaxed_in": "r²SCAN", "starting_structure": "a calculated one, made by putting other elements into a structure from the Materials Project or the Crystallography Open Database and relaxing it with the learned potential PET-OMat"}, "values": {"r²SCAN_gap_without_the_coupling_eV": 2.34, "r²SCAN_gap_with_the_coupling_eV": 2.34, "valence_top_at": "zone-boundary point k = (0, 0.5, 0)", "conduction_bottom_at": "Γ", "valence_spin_splitting_meV": 0, "valence_spin_splitting_coefficient_α_eV_Å": "under 0.05", "conduction_spin_splitting_meV": 0, "conduction_spin_splitting_coefficient_α_eV_Å": "under 0.05"}, "ground_state": {"method": "r²SCAN", "program": "dft", "energy_above_hull_meV_per_atom": 0, "magnetic_order": "none"}, "notes_on_the_results": {"notes": ["Without the coupling, neither edge is a threefold level that lies clear of the other bands, so no split-off energy is given.", "Spins at the valence edge: the band's two branches lie within 1 meV of each other. Near the zone-boundary point k = (0, 0.5, 0) they have no splitting that is linear in k, or one with a coefficient under 0.05 eV Å. The fit gives about 0.022, which is too small to be resolved here.", "Spins at the conduction edge: the band's two branches lie within 1 meV of each other. Near Γ they have no splitting that is linear in k, or one with a coefficient under 0.05 eV Å. The fit gives about 0.031, which is too small to be resolved here."]}, "run_times": {"this_property": ["r²SCAN+SOC single point with band energies (8 atoms, 60 k-points, with a search for the band edges over many further k-points): 13 s on 16 vCPUs (AMD EPYC)."]}}